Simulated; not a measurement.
{"formula": "Ba2Cu2Cd2S5", "space_group": "C2/m", "property": "point defect", "of": {"defect": "Cd on Ba's site"}, "method": {"name": "DD-RSH-CAM supercell at one k-point, with the atoms held where r²SCAN left them after a search in PBEsol, and corrected for its size", "program": "VASP 6.6.1, with our DFT code for the band gap and the permittivities, our DFT code for the step to the valence-band top, and pydefect 0.10.1 for the correction", "known_error": "This sort of defect wasn't checked systematically, but donors' levels deeper than 0.1 eV were 0.4 eV from measured ones on average, and anion vacancies' 0.2 eV. Any check of this hybrid's levels against measurement, here or in the notes, used r²SCAN's step from the supercell's highest filled level to the valence-band top. None was repeated with the hybrid's own step, which is used here. That step is calculated in our DFT code, and is taken to be the same in VASP."}, "notes": ["Charges from +2 to −2 were calculated, in a supercell of 55 atoms whose images lie 10.1 Å apart. There, at one mean-value k-point, away from Γ, VASP relaxed 19 defect structures with PBEsol, and then, with r²SCAN, the best at each charge that the defect held. A relaxation stops, often at its first step in the second functional, once it is predicted to gain under 4 meV more in the first or 8 meV in the second, and that gain is counted. One that runs out of steps may have up to 50 meV left. The size correction (after Kumagai and Oba) uses a static permittivity of 11.6 to 19.9 by axis.", "An electron that might trap itself beside it wasn't sought. Only the nearest neighbours are listed, so longer bonds may be left out.", "The remaining notes are on the crystal's structure and ground state.", "r²SCAN puts Cu's and Ag's filled d levels too high, so such a compound's gap is typically 0.6 to 1.1 eV too narrow, and can close."], "caution": "Some of these results are doubtful; see the notes after them.", "structure": {"cell": {"a": 14.717, "b": 4.102, "c": 9.204, "beta": 113.58}, "sites": [["Ba", "4i", 0.3298, 0, 0.8038], ["Cu", "4i", 0.3759, 0, 0.4533], ["Cd", "4i", 0.0503, 0, 0.7572], ["S", "2a", 0, 0, 0], ["S", "4i", 0.1285, 0, 0.4409], ["S", "4i", 0.3369, 0, 0.1852]], "relaxed_in": "r²SCAN", "starting_structure": "a calculated one from the Open Quantum Materials Database"}, "values": {"host_band_gap_eV": 2.76, "stable_charges": null, "transition_levels": [{"charges": "+1/0", "above_valence_band_eV": 0.76, "below_conduction_band_eV": 2.01}, {"charges": "0/-1", "above_valence_band_eV": 2.06, "below_conduction_band_eV": 0.71}, {"charges": "-1/-2", "above_valence_band_eV": 2.23, "below_conduction_band_eV": 0.54}]}, "ground_state": {"method": "r²SCAN", "program": "our DFT code", "energy_above_hull_meV_per_atom": 9, "magnetic_order": "none"}, "notes_on_the_results": {"notes": ["VASP then ran DD-RSH-CAM on five of the defect's structures and on the perfect cell, with the atoms held. Those are the states that were stable in r²SCAN or might become so, and the hybrid hasn't tested any other charge. The valence-band top is the perfect cell's highest level, moved by DD-RSH-CAM's own step from its k-point to the true top, and the gap of 2.8 eV is DD-RSH-CAM's by our DFT code. The step from the perfect cell's highest filled level to the valence-band top is 0.33 eV, by two DD-RSH-CAM runs in our DFT code on r²SCAN's structures: the perfect supercell at its one k-point, and the crystal's own cell on a k-mesh. Having only one k-point shifts that level, usually downwards through the exact exchange, and counting the step from it cancels that error. DD-RSH-CAM's share of exact exchange falls from 100% at short range to 16% at long range, which is the inverse of the crystal's electronic permittivity, and is half way between at 0.4 Å. In our tests DD-RSH-CAM gives Cu₂O its measured gap, but makes those of CuCl, CuBr and CuI 0.5 to 0.8 eV too wide.", "The level (+1/0) lies 0.76 eV above the valence-band top and 2.01 eV below the conduction-band bottom. (0/−1) lies 2.06 eV above the valence-band top and 0.71 eV below the conduction-band bottom. (−1/−2) lies 2.23 eV above the valence-band top and 0.54 eV below the conduction-band bottom.", "Counting from the valence-band top, the study from r²SCAN's energies, in HSE06's gap of 2.2 eV, has (+1/0) at 0.19 eV; (0/−1) at 1.63 eV; (−1/−2) at 1.83 eV. That puts (+1/0) 2.00 eV, (0/−1) 0.56 eV and (−1/−2) 0.37 eV below HSE06's conduction-band bottom. That study's energy at a charge of +1 isn't plain r²SCAN's, whose self-interaction tends to spread a carrier. The trapped hole's energy is taken from its orbital, as calculated in the same structure without that carrier.", "At a charge of 0, it has 3 S at 2.52 to 2.58 Å, where Ba had 8 S at 3.18 to 3.47 Å and 3 Cu at 3.55 to 3.64 Å (of which 3 Cu are now 4.43 to 4.51 Å away and 5 S are now 3.45 to 4.66 Å away), and lies 1.2 Å off the site. At a charge of −1, with one unpaired electron and 56% of the atoms' spin on one Cd, it has 3 S at 2.74 to 2.88 Å, where Ba had 8 S at 3.18 to 3.47 Å and 3 Cu at 3.55 to 3.64 Å (of which 3 Cu are now 4.09 to 4.17 Å away and 5 S are now 3.51 to 4.24 Å away), and lies 0.7 Å off the site. At a charge of +1, with one unpaired electron and 85% of the atoms' spin on one Cu, it has 5 S at 2.62 to 3.06 Å, where Ba had 8 S at 3.18 to 3.47 Å and 3 Cu at 3.55 to 3.64 Å (of which 3 Cu are now 4.13 to 4.27 Å away and 3 S are now 4.07 to 4.35 Å away), and lies 1.0 Å off the site. At a charge of −2, it has 8 S at 3.38 to 3.50 Å, 3 Cu at 3.58 Å, 2 Ba at 3.83 Å and 3 Cd at 3.91 to 3.99 Å, where Ba had 8 S at 3.18 to 3.47 Å, 3 Cu at 3.55 to 3.64 Å and 3 Cd at 3.96 to 4.01 Å.", "The charge −1 is stable by only 0.08 eV, which is within this method's error, so it may not be stable at all.", "With two or more holes, this defect may have a lower structure than the search found, since the atoms around it can then bond or move in more ways than were tried. So the values that this is likeliest to change aren't given, and the others are for the structures that were found."]}, "run_times": {"this_property": ["Our DFT code, r²SCAN DFPT permittivity and Born charges with their ground state (11 atoms, 108 k-points, further k-points of its own for the field's response): 46 s on 16 vCPUs (AMD EPYC).", "Our DFT code, RPA@r²SCAN dielectric matrix at one q-point with its ground state (11 atoms, 3 k-points, 1,062 empty bands, 150 eV screening cutoff): 28 s on 16 vCPUs (Intel Xeon).", "Our DFT code, DD-RSH-CAM single point (11 atoms, 60 k-points): 1.9 min on 16 vCPUs (Intel Xeon).", "Our DFT code, DD-RSH-CAM's screened stand-in single point with band energies (11 atoms, 60 k-points, bands at 5 k-points): 4.4 min on 16 vCPUs (Intel Xeon).", "Our DFT code, r²SCAN single point (11 atoms, 36 k-points): 12 s on 4 vCPUs (Intel Xeon).", "Our DFT code, HSE06 single point with band energies (11 atoms, 60 k-points, bands at 5 k-points): 3.1 min on 16 vCPUs (Intel Xeon).", "Our DFT code, r²SCAN single point with band energies (11 atoms, 108 k-points, bands at 4 k-points): 21 s on 4 vCPUs (Intel Xeon).", "Our DFT code, r²SCAN DFPT Γ-point phonons, permittivity and Born charges with their ground state (11 atoms, 108 k-points, further k-points of its own for the field's response): 80 s on 16 vCPUs (AMD EPYC).", "pydefect, finite-size charge corrections, 29 runs: 2 to 5 s each on 4 vCPUs, summing to 74 s.", "Our DFT code, DD-RSH-CAM single point of the perfect supercell for the step to the valence-band top (55 atoms, 1 k-point): 61 s on 16 vCPUs (Intel Xeon).", "Our DFT code, DD-RSH-CAM single point with band edges for the step to the valence-band top (11 atoms, 84 k-points): 62 s on 16 vCPUs (Intel Xeon).", "Its runs, timed or not, include those on the perfect crystal, and the semilocal search for the defect's structures."]}}